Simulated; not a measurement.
{"material": "amorphous Ta₅₇Nb₂₅Ti₁₈ oxide", "family": "optical oxide films and glasses", "design": {"base": "Ta", "second": "Nb", "second_percent": 25, "third": "Ti", "third_percent": 18, "fourth": null, "fourth_percent": 0}, "nominal_atomic_percent": {"Nb": 7.33, "O": 70.67, "Ta": 16.72, "Ti": 5.28}, "method": "One cell of this glass, which learned potentials quenched from the melt and DFT then relaxed. One cell's values scatter about the glass's. Springs kept the hot anions from pairing. So fast a quench leaves more disorder than a real glass has, and the composition may really crystallise or unmix. VASP then calculated the cells in r²SCAN+rVV10 at one k-point, without spin. A cell counts as relaxed if no force is over 0.15 eV/Å. A learned potential proposes how the ions follow a strain or a field, and directions in which it slides are pinned. That can leave one cell's modulus a fifth too high. The moduli are Voigt's averages, an upper bound. Neighbours are counted within 1.32 times the cation's usual distance to its three nearest anions, and their means are over the cations. The mean bond length averages each kind of bond's median. The formation energy is from the elements' crystals and molecules, whose runs had their own cutoff and k-meshes, with no correction. The electrons' responses are plain r²SCAN's. The spectrum is of independent electrons on a finer mesh, with the empty bands raised by HSE06's shift. Tauc's line is fitted where α is 30,000 to 200,000 per cm, and no gap is given where it ends well below the cells' lowest transitions. The index is at 633 nm, from ε∞ in a finite field, with that spectrum's dispersion.", "check_against_measurements": {"summary": "Against measurements on dense films and bulk glasses of oxides and oxynitrides, this method's mean error, and its root-mean-square error in a change, were: density 1% low and 5% (45 cases); Young's modulus 18% low and 21% (29 cases); index 1% high and 3% (34 cases); dielectric constant κ 3% low and 37% (76 cases); Tauc gap 13% low and 23% (31 cases, and 1 with no value). Over amorphous materials of all sorts, they were 1% high and 2% for 50 bond lengths, and 1% high and 13% for 53 coordination numbers. No formation energy or thermal conductivity was compared.", "properties": {"density": {"bar": "met", "least_change_taken_as_resolved": "12%"}, "Young's modulus": {"bar": "missed, with an error in a change of 21% (23% among films), against a bar of 11% and 64% for predicting no change", "least_change_taken_as_resolved": "26%"}, "refractive index": {"bar": "missed, with an error in a change of 4.1% among films, against a bar of 3.5% and 19% for predicting no change", "least_change_taken_as_resolved": "7%"}, "dielectric constant κ": {"bar": "missed, with an error in a change of 37% (45% among films), against a bar of 15% and 90% for predicting no change", "least_change_taken_as_resolved": "57%"}, "Tauc gap": {"bar": "missed, with an error in a change of 23%, against a bar of 9% and 39% for predicting no change", "least_change_taken_as_resolved": "26%"}, "mean bond length": {"bar": "missed, with an error in a change of 2.7% among films, against a bar of 2% and 22% for predicting no change", "least_change_taken_as_resolved": "4%"}, "mean coordination number": {"bar": "missed, with an error in a change of 13% (15% among films), against a bar of 10% and 69% for predicting no change", "least_change_taken_as_resolved": "17%"}}}, "atoms_in_the_cell": {"Nb": 8, "O": 70, "Ta": 16, "Ti": 5}, "density_g_per_cm3": 5.722, "youngs_modulus_gpa": 77.825, "mean_coordination": 5.586, "mean_bond_length_angstrom": 1.948, "formation_energy_ev_per_atom": -3.013, "bulk_modulus_gpa": 63.616, "shear_modulus_gpa": 30.023, "failures": [], "structure_from_the_learned_potential": {"cubic_cell_side_angstrom": 11.333, "positions_angstrom": {"Nb": [[5.311, 11.243, 0.008], [4.333, 2.046, 2.628], [9.197, 7.173, 2.14], [7.52, 6.725, 4.726], [1.68, 10.958, 1.011], [8.407, 0.064, 8.54], [5.136, 1.175, 8.286], [7.761, 3.431, 9.531]], "O": [[8.488, 1.649, 9.564], [4.239, 7.734, 11.213], [7.251, 11.224, 0.584], [7.844, 9.491, 7.952], [5.292, 3.787, 2.198], [5.401, 10.012, 1.687], [5.835, 5.827, 0.645], [0.309, 0.207, 5.443], [7.999, 3.108, 2.629], [3.297, 1.823, 7.825], [2.155, 8.549, 8.263], [7.676, 5.884, 2.779], [5.59, 10.256, 4.681], [8.703, 8.936, 1.568], [5.944, 2.592, 9.06], [1.555, 1.12, 11.227], [9.968, 2.317, 4.77], [3.98, 0.808, 9.854], [7.303, 3.463, 0.08], [9.171, 6.781, 9.002], [5.574, 1.239, 3.669], [5.948, 5.742, 5.343], [9.379, 0.656, 2.212], [0.362, 5.401, 10.842], [1.337, 10.101, 10.161], [3.008, 0.849, 2.09], [9.468, 4.247, 9.798], [1.361, 9.072, 5.616], [3.771, 4.276, 6.34], [7.954, 0.095, 4.539], [1.949, 3.372, 9.6], [5.289, 7.947, 6.824], [5.096, 1.842, 6.258], [3.225, 9.57, 3.702], [2.932, 0.585, 5.198], [7.677, 3.856, 7.612], [0.99, 10.851, 2.826], [2.909, 6.869, 5.842], [10.188, 3.036, 7.154], [8.709, 5.096, 5.211], [6.537, 8.066, 3.923], [10.683, 7.853, 10.954], [3.373, 2.94, 3.984], [10.5, 9.281, 8.461], [1.376, 2.668, 6.147], [10.897, 7.295, 6.759], [6.314, 7.867, 9.479], [4.438, 7.341, 2.67], [10.973, 10.547, 0.609], [5.32, 10.781, 7.08], [0.84, 1.077, 8.351], [8.834, 5.854, 0.62], [1.899, 7.217, 10.344], [2.283, 6.056, 1.463], [7.409, 2.425, 5.129], [11.002, 6.875, 2.085], [8.068, 7.516, 6.342], [4.56, 5.982, 8.332], [4.295, 9.421, 9.16], [9.198, 7.495, 3.933], [7.198, 0.846, 7.286], [9.776, 0.333, 7.406], [5.177, 1.51, 0.773], [3.709, 5.307, 10.595], [9.162, 10.455, 10.282], [6.241, 11.144, 9.538], [1.63, 5.883, 8.049], [3.457, 10.376, 0.184], [6.865, 5.207, 9.61], [1.743, 8.811, 0.982]], "Ta": [[2.855, 8.889, 10.223], [4.989, 9.127, 3.24], [11.288, 1.519, 6.755], [5.847, 9.156, 8.058], [3.219, 2.485, 5.869], [6.276, 0.476, 5.442], [8.658, 1.654, 3.676], [5.473, 6.277, 10.024], [9.376, 7.969, 7.657], [8.661, 3.512, 6.099], [8.974, 10.676, 0.908], [1.973, 5.26, 9.752], [4.465, 6.019, 6.47], [1.474, 7.64, 6.864], [6.964, 4.408, 1.645], [1.774, 10.611, 4.539]], "Ti": [[1.011, 7.175, 0.794], [10.899, 9.511, 10.249], [4.048, 6.447, 1.201], [2.184, 1.593, 9.496], [9.897, 5.845, 10.481]]}}, "structure_relaxed_by_dft": {"cubic_cell_side_angstrom": 11.319, "positions_angstrom": {"Nb": [[5.3, 11.214, 11.306], [4.33, 2.044, 2.628], [9.178, 7.168, 2.14], [7.506, 6.716, 4.725], [1.678, 10.95, 1.024], [8.386, 0.076, 8.554], [5.142, 1.172, 8.255], [7.767, 3.444, 9.513]], "O": [[8.472, 1.649, 9.585], [4.244, 7.723, 11.206], [7.231, 11.19, 0.533], [7.844, 9.494, 7.926], [5.285, 3.771, 2.179], [5.4, 9.982, 1.664], [5.844, 5.827, 0.647], [0.299, 0.214, 5.429], [7.987, 3.117, 2.65], [3.296, 1.815, 7.812], [2.173, 8.511, 8.272], [7.671, 5.886, 2.784], [5.59, 10.24, 4.663], [8.688, 8.925, 1.549], [5.946, 2.584, 9.046], [1.545, 1.114, 11.217], [9.974, 2.298, 4.802], [3.979, 0.772, 9.828], [7.332, 3.474, 0.082], [9.138, 6.796, 8.99], [5.589, 1.24, 3.655], [5.939, 5.733, 5.335], [9.348, 0.667, 2.201], [0.355, 5.387, 10.852], [1.348, 10.109, 10.122], [3.007, 0.825, 2.106], [9.466, 4.261, 9.76], [1.378, 9.074, 5.638], [3.777, 4.265, 6.353], [7.968, 0.086, 4.56], [1.972, 3.355, 9.622], [5.26, 7.941, 6.827], [5.102, 1.853, 6.244], [3.215, 9.579, 3.669], [2.93, 0.58, 5.209], [7.652, 3.883, 7.595], [0.954, 10.833, 2.823], [2.879, 6.831, 5.821], [10.179, 3.066, 7.177], [8.724, 5.106, 5.203], [6.535, 8.057, 3.915], [10.685, 7.83, 10.924], [3.385, 2.939, 3.983], [10.515, 9.273, 8.439], [1.37, 2.676, 6.128], [10.87, 7.272, 6.739], [6.321, 7.856, 9.458], [4.426, 7.316, 2.694], [10.952, 10.547, 0.584], [5.321, 10.768, 7.057], [0.841, 1.078, 8.337], [8.809, 5.854, 0.611], [1.905, 7.196, 10.338], [2.288, 6.048, 1.451], [7.403, 2.429, 5.129], [10.979, 6.825, 2.07], [8.025, 7.499, 6.351], [4.52, 5.989, 8.339], [4.312, 9.436, 9.183], [9.193, 7.504, 3.93], [7.191, 0.869, 7.271], [9.759, 0.352, 7.415], [5.156, 1.484, 0.76], [3.713, 5.291, 10.604], [9.166, 10.442, 10.249], [6.262, 11.114, 9.479], [1.597, 5.872, 8.056], [3.442, 10.356, 0.207], [6.841, 5.189, 9.599], [1.703, 8.809, 0.964]], "Ta": [[2.849, 8.877, 10.21], [4.983, 9.119, 3.228], [11.262, 1.536, 6.743], [5.85, 9.149, 8.061], [3.219, 2.477, 5.871], [6.279, 0.473, 5.439], [8.655, 1.649, 3.688], [5.454, 6.272, 10.018], [9.355, 7.98, 7.637], [8.659, 3.523, 6.095], [8.962, 10.669, 0.891], [1.966, 5.251, 9.76], [4.451, 6.017, 6.466], [1.462, 7.614, 6.864], [6.964, 4.407, 1.646], [1.764, 10.602, 4.538]], "Ti": [[0.996, 7.15, 0.803], [10.907, 9.497, 10.222], [4.053, 6.433, 1.22], [2.189, 1.575, 9.484], [9.883, 5.862, 10.467]]}}, "run_times": ["melt and quench on the learned potential PET-MAD-S 1.6 (with VASP's single points, to correct its pressure), 6 runs (99 to 102 atoms): 5,279 to 7,673 s each on 4 vCPUs (AMD EPYC, Intel Xeon).", "r²SCAN+rVV10 relaxation in VASP, 6 runs (99 to 102 atoms): 661 to 2,854 s each on 16 vCPUs (AMD EPYC, Intel Xeon).", "r²SCAN response to a field in VASP, 4 runs (99 to 102 atoms): 1,541 to 3,565 s each on 16 vCPUs (AMD EPYC, Intel Xeon).", "r²SCAN response to a field in VASP (again, by damped steps, as the Born charges had missed their sum rule), 2 runs (99 atoms): 5,149 to 5,760 s each on 16 vCPUs (AMD EPYC).", "r²SCAN+rVV10 force constants in VASP, 4 runs (99 to 102 atoms): 841 to 1,214 s each on 16 vCPUs (AMD EPYC, Intel Xeon).", "r²SCAN+rVV10 elastic constants in VASP, 6 runs (99 to 102 atoms): 1,514 to 1,908 s each on 16 vCPUs (AMD EPYC).", "HSE06 levels in VASP, 4 runs (99 to 102 atoms): 277 to 630 s each on 16 vCPUs (AMD EPYC, Intel Xeon).", "r²SCAN optical spectrum in VASP, 4 runs (99 to 102 atoms): 942 to 1,025 s each on 16 vCPUs (AMD EPYC)."]}